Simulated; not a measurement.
{"series": "Ions by the loss of Cl from SnClBrₙ, in the gas", "what_changes": "the number of Br ligands, n", "about": "These values are gathered from the members' own records, and the series may have further members that aren't given here. A pair of members is compared in the methods that have both. The methods disagree on it if two put it in opposite orders, each by more than any stated margin, and it's otherwise too close to tell if one is within that margin. Signs are counted likewise. A percentage is null where the mean size is within the margin. Agreement between methods doesn't show that they're right.", "quantities": [{"quantity": "the threshold at 0 K of dissociative attachment, with the electron on what is lost, in eV", "methods_and_checks": ["A threshold is the least energy that an electron has to bring for the parts at rest, with no barrier or resonance calculated, and a negative one means that the step gives out energy. Single points in PySCF, in a triple-zeta basis with diffuse functions (quadruple zeta for CCSD(T)), on ωB97X-D3(BJ) structures, with a shared spin–orbit shift and, unless the value is vertical, zero-point energy. A member may never have been made. Each ion has the lowest form that any start reached. Other isomers weren't searched for, and may lie lower. Thresholds of attachment aren't checked against measurements."], "members": [{"member": "e⁻ + SnCl → Sn + Cl⁻", "note": "One determinant may give only part of the spin–orbit lowering of the free Sn, so thresholds that produce it may be too high.", "ωB97M-V": 0.3, "PBE0-D3(BJ)": 0.37, "r²SCAN-D4": 0.39, "B2GP-PLYP-D3(BJ)": 0.35, "CCSD(T)": 0.28}, {"member": "e⁻ + SnClBr → SnBr + Cl⁻", "ωB97M-V": 0.29, "PBE0-D3(BJ)": 0.36, "r²SCAN-D4": 0.36, "B2GP-PLYP-D3(BJ)": 0.36, "CCSD(T)": 0.33}, {"member": "e⁻ + SnClBr2 → SnBr2 + Cl⁻", "ωB97M-V": -1.63, "PBE0-D3(BJ)": -1.51, "r²SCAN-D4": -1.46, "B2GP-PLYP-D3(BJ)": -1.67, "CCSD(T)": -1.65}, {"member": "e⁻ + SnClBr3 → SnBr3 + Cl⁻", "ωB97M-V": -0.1, "PBE0-D3(BJ)": -0.12, "r²SCAN-D4": -0.19, "B2GP-PLYP-D3(BJ)": -0.1, "CCSD(T)": -0.02}], "agreement": {"margin": 0.05, "all methods": {"on_each_member's_sign": {"agree": 3, "disagree": 0, "too_close_to_tell": 1}, "on_each_pair's_order": {"agree": 5, "disagree": 0, "too_close_to_tell": 1}}, "PBE0-D3(BJ) against ωB97M-V": {"on_each_member's_sign": {"agree": 4, "disagree": 0}, "on_each_pair's_order": {"agree": 5, "disagree": 0, "too_close_to_tell": 1}, "mean_difference": 0.06, "mean_absolute_difference_as_percent_of_the_mean_size": 12.1, "mean_absolute_difference_in_changes_between_members_as_percent_of_their_mean_size": 6.8}, "r²SCAN-D4 against ωB97M-V": {"on_each_member's_sign": {"agree": 4, "disagree": 0}, "on_each_pair's_order": {"agree": 5, "disagree": 0, "too_close_to_tell": 1}, "mean_difference": 0.06, "mean_absolute_difference_as_percent_of_the_mean_size": 18.1, "mean_absolute_difference_in_changes_between_members_as_percent_of_their_mean_size": 12.9}, "B2GP-PLYP-D3(BJ) against ωB97M-V": {"on_each_member's_sign": {"agree": 4, "disagree": 0}, "on_each_pair's_order": {"agree": 5, "disagree": 0, "too_close_to_tell": 1}, "mean_difference": 0.02, "mean_absolute_difference_as_percent_of_the_mean_size": 6.9, "mean_absolute_difference_in_changes_between_members_as_percent_of_their_mean_size": 6.1}, "CCSD(T) against ωB97M-V": {"on_each_member's_sign": {"agree": 3, "disagree": 0, "too_close_to_tell": 1}, "on_each_pair's_order": {"agree": 5, "disagree": 0, "too_close_to_tell": 1}, "mean_difference": 0.02, "mean_absolute_difference_as_percent_of_the_mean_size": 6.9, "mean_absolute_difference_in_changes_between_members_as_percent_of_their_mean_size": 5.8}}}, {"quantity": "the threshold at 0 K of dissociative ionisation, in eV", "methods_and_checks": ["A threshold is the least energy that an electron has to bring for the parts at rest, with no barrier or resonance calculated, and a negative one means that the step gives out energy. Single points in PySCF, in a triple-zeta basis with diffuse functions (quadruple zeta for CCSD(T)), on ωB97X-D3(BJ) structures, with a shared spin–orbit shift and, unless the value is vertical, zero-point energy. A member may never have been made. Each ion has the lowest form that any start reached. Other isomers weren't searched for, and may lie lower. The check that follows covers only the members that are marked as within it. On 16 measured thresholds of dissociative ionisation (of halomethanes, three hydrides and three carbonyls), ωB97M-V is off by a mean of 0.25 eV (2.1%), which passes the limit of 3% that was set beforehand, as do its trends."], "members": [{"member": "e⁻ + SnCl → Sn⁺ + Cl + 2 e⁻", "ωB97M-V": 10.92, "PBE0-D3(BJ)": 11.04, "r²SCAN-D4": 11.21, "B2GP-PLYP-D3(BJ)": 10.92, "CCSD(T)": 10.94}, {"member": "e⁻ + SnClBr → SnBr⁺ + Cl + 2 e⁻", "ωB97M-V": 10.97, "PBE0-D3(BJ)": 10.99, "r²SCAN-D4": 11.09, "B2GP-PLYP-D3(BJ)": 10.91, "CCSD(T)": 10.95}, {"member": "e⁻ + SnClBr2 → SnBr2⁺ + Cl + 2 e⁻", "ωB97M-V": 11.44, "PBE0-D3(BJ)": 11.39, "r²SCAN-D4": 11.47, "B2GP-PLYP-D3(BJ)": 11.33, "CCSD(T)": 11.4}, {"member": "e⁻ + SnClBr3 → SnBr3⁺ + Cl + 2 e⁻", "ωB97M-V": 11.75, "PBE0-D3(BJ)": 11.66, "r²SCAN-D4": 11.72, "B2GP-PLYP-D3(BJ)": 11.64, "CCSD(T)": 11.72}], "agreement": {"margin": 0.05, "all methods": {"on_each_member's_sign": {"agree": 4, "disagree": 0}, "on_each_pair's_order": {"agree": 5, "disagree": 0, "too_close_to_tell": 1}}, "PBE0-D3(BJ) against ωB97M-V": {"on_each_member's_sign": {"agree": 4, "disagree": 0}, "on_each_pair's_order": {"agree": 5, "disagree": 0, "too_close_to_tell": 1}, "mean_difference": 0.0, "mean_absolute_difference_as_percent_of_the_mean_size": 0.6, "mean_absolute_difference_in_changes_between_members_as_percent_of_their_mean_size": 23.6}, "r²SCAN-D4 against ωB97M-V": {"on_each_member's_sign": {"agree": 4, "disagree": 0}, "on_each_pair's_order": {"agree": 5, "disagree": 0, "too_close_to_tell": 1}, "mean_difference": 0.103, "mean_absolute_difference_as_percent_of_the_mean_size": 1.0, "mean_absolute_difference_in_changes_between_members_as_percent_of_their_mean_size": 35.5}, "B2GP-PLYP-D3(BJ) against ωB97M-V": {"on_each_member's_sign": {"agree": 4, "disagree": 0}, "on_each_pair's_order": {"agree": 5, "disagree": 0, "too_close_to_tell": 1}, "mean_difference": -0.07, "mean_absolute_difference_as_percent_of_the_mean_size": 0.6, "mean_absolute_difference_in_changes_between_members_as_percent_of_their_mean_size": 12.8}, "CCSD(T) against ωB97M-V": {"on_each_member's_sign": {"agree": 4, "disagree": 0}, "on_each_pair's_order": {"agree": 5, "disagree": 0, "too_close_to_tell": 1}, "mean_difference": -0.0175, "mean_absolute_difference_as_percent_of_the_mean_size": 0.2, "mean_absolute_difference_in_changes_between_members_as_percent_of_their_mean_size": 6.4}}}, {"quantity": "the threshold at 0 K of dissociative attachment, with the electron on what remains, in eV", "methods_and_checks": ["A threshold is the least energy that an electron has to bring for the parts at rest, with no barrier or resonance calculated, and a negative one means that the step gives out energy. Single points in PySCF, in a triple-zeta basis with diffuse functions (quadruple zeta for CCSD(T)), on ωB97X-D3(BJ) structures, with a shared spin–orbit shift and, unless the value is vertical, zero-point energy. A member may never have been made. Each ion has the lowest form that any start reached. Other isomers weren't searched for, and may lie lower. Thresholds of attachment aren't checked against measurements."], "members": [{"member": "e⁻ + SnCl → Sn⁻ + Cl", "ωB97M-V": 2.77, "PBE0-D3(BJ)": 2.64, "r²SCAN-D4": 2.6, "B2GP-PLYP-D3(BJ)": 2.73, "CCSD(T)": 2.57}, {"member": "e⁻ + SnClBr → SnBr⁻ + Cl", "ωB97M-V": 2.5, "PBE0-D3(BJ)": 2.44, "r²SCAN-D4": 2.43, "B2GP-PLYP-D3(BJ)": 2.51, "CCSD(T)": 2.42}, {"member": "e⁻ + SnClBr2 → SnBr2⁻ + Cl", "ωB97M-V": 0.22, "PBE0-D3(BJ)": 0.28, "r²SCAN-D4": 0.34, "B2GP-PLYP-D3(BJ)": 0.16, "CCSD(T)": 0.15}, {"member": "e⁻ + SnClBr3 → SnBr3⁻ + Cl", "ωB97M-V": -0.53, "PBE0-D3(BJ)": -0.51, "r²SCAN-D4": -0.51, "B2GP-PLYP-D3(BJ)": -0.63, "CCSD(T)": -0.56}], "agreement": {"margin": 0.05, "all methods": {"on_each_member's_sign": {"agree": 4, "disagree": 0}, "on_each_pair's_order": {"agree": 6, "disagree": 0}}, "PBE0-D3(BJ) against ωB97M-V": {"on_each_member's_sign": {"agree": 4, "disagree": 0}, "on_each_pair's_order": {"agree": 6, "disagree": 0}, "mean_difference": -0.0275, "mean_absolute_difference_as_percent_of_the_mean_size": 4.5, "mean_absolute_difference_in_changes_between_members_as_percent_of_their_mean_size": 5.3}, "r²SCAN-D4 against ωB97M-V": {"on_each_member's_sign": {"agree": 4, "disagree": 0}, "on_each_pair's_order": {"agree": 6, "disagree": 0}, "mean_difference": -0.025, "mean_absolute_difference_as_percent_of_the_mean_size": 6.3, "mean_absolute_difference_in_changes_between_members_as_percent_of_their_mean_size": 7.9}, "B2GP-PLYP-D3(BJ) against ωB97M-V": {"on_each_member's_sign": {"agree": 4, "disagree": 0}, "on_each_pair's_order": {"agree": 6, "disagree": 0}, "mean_difference": -0.0475, "mean_absolute_difference_as_percent_of_the_mean_size": 3.5, "mean_absolute_difference_in_changes_between_members_as_percent_of_their_mean_size": 2.9}, "CCSD(T) against ωB97M-V": {"on_each_member's_sign": {"agree": 4, "disagree": 0}, "on_each_pair's_order": {"agree": 6, "disagree": 0}, "mean_difference": -0.095, "mean_absolute_difference_as_percent_of_the_mean_size": 6.3, "mean_absolute_difference_in_changes_between_members_as_percent_of_their_mean_size": 4.3}}}]}